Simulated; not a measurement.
{"formula": "Fe", "space_group": "Im-3m", "property": "sound speeds, the Debye temperature, and rough estimates of the thermal conductivity", "method": {"name": "Christoffel's equation for sound, starting from the crystal as relaxed in rVV10", "program": "VASP 6.6.1", "in_general": "The elastic constants, from strained cells in the ground state's own method, give the speeds and the Debye temperature. Cahill's model gives the conductivity of a glass, and Slack's formula a rough one for the crystal, with no scattering calculated and the anharmonicity guessed from Poisson's ratio. In our test on 51 measured crystals, with r²SCAN's elastic constants, Slack's was typically off by a factor of 2.6, either way. The ground state's own program gives the stresses. Our own scripts fit the elastic constants to them, and apply the published formulas."}, "values": {"longitudinal_sound_speed_of_a_polycrystal_in_km/s": null, "shear_sound_speed_of_a_polycrystal_in_km/s": null, "Debye_mean_of_the_sound_speeds_in_km/s": null, "highest_sound_speed_in_any_direction_in_km/s": null, "lowest_sound_speed_in_any_direction_in_km/s": null, "acoustic_impedance_of_a_polycrystal_in_MRayl": null, "Debye_temperature_from_the_elastic_constants_in_K": null, "least_lattice_thermal_conductivity_at_300_K_by_Cahill's_model_in_W/(m_K)": null, "lattice_thermal_conductivity_at_300_K_by_Slack's_formula_in_W/(m_K)": null}, "structure": {"cell": {"a": 2.84}, "sites": [["Fe", "2a", 0, 0, 0]], "relaxed_in": "rVV10", "starting_structure": "a measured one from the Crystallography Open Database"}, "notes_on_the_results": {"notes": ["Sound, from the elastic constants by VASP's rVV10: not settled. A strained cell lies 1.5 meV per atom lower than it would if its stress were linear in the strain, so the stresses give no reliable elastic constants. That can happen where a strain lets an open shell's orbitals or spins settle into another state, or where the crystal is near an instability."]}, "run_times": {"this_calculation": ["The learned potential PET-OMat, finite-difference Hessian to precondition DFT's relaxation, 3 runs (1 atom): 1 s each on 4 vCPUs (AMD EPYC), summing to 3 s.", "VASP, rVV10 relaxation in a fixed cell for the elastic constants, 3 runs (1 atom, 33×33×33 k-mesh, spin-polarised, 1 step): 63 s to 4.4 min each on 16 vCPUs, summing to 9.8 min.", "Together these used 2.6 vCPU-hours."]}}